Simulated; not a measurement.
{"formula": "LaZnAsO", "space_group": "P4/nmm", "property": "point defect", "of": {"defect": "Li on Zn's site"}, "method": {"name": "HSE06 supercell at one k-point, with the atoms held where r²SCAN left them after a search in PBEsol, and corrected for its size", "program": "VASP 6.6.1, with our DFT code for the band gap and the permittivities, and pydefect 0.10.1 for the correction", "known_error": "Only two deep acceptors' levels were checked, which were 0.06 and 0.13 eV deeper than measured."}, "notes": ["Charges from +1 to −1 were calculated, in a supercell of 64 atoms whose images lie 11.6 Å apart. There, at one mean-value k-point, away from Γ, VASP relaxed seven defect structures with PBEsol, and then, with r²SCAN, the best at each charge that the defect held. A relaxation stops, often at its first step in the second functional, once it is predicted to gain under 4 meV more in the first or 8 meV in the second, and that gain is counted. One that runs out of steps may have up to 50 meV left. The size correction (after Kumagai and Oba) uses a static permittivity of 20 to 26 by axis.", "Only the nearest neighbours are listed, so longer bonds may be left out.", "A shallow level's depth isn't the hybrid's own, since the model takes its mass and permittivity from the study in r²SCAN."], "caution": "Some of these results are doubtful; see the notes after them.", "structure": {"origin_choice": 2, "cell": {"a": 4.09, "c": 9.109}, "sites": [["La", "2c", 0.25, 0.25, 0.3662], ["Zn", "2a", 0.75, 0.25, 0], ["As", "2c", 0.25, 0.25, 0.8314], ["O", "2b", 0.75, 0.25, 0.5]], "relaxed_in": "r²SCAN", "starting_structure": "a calculated one from the Materials Project"}, "values": {"host_band_gap_eV": 1.31, "stable_charges": [0, -1], "transition_levels": [{"charges": "0/-1", "above_valence_band_eV": 0.01, "below_conduction_band_eV": 1.29, "kind": "shallow acceptor"}]}, "ground_state": {"method": "r²SCAN", "program": "our DFT code", "energy_above_hull_meV_per_atom": 0, "magnetic_order": "none"}, "notes_on_the_results": {"notes": ["VASP then ran HSE06 on two of the defect's structures and on the perfect cell, with the atoms held. Those are the states that were stable in r²SCAN or might become so, and the hybrid hasn't tested any other charge. The valence-band top is the perfect cell's highest level, moved by r²SCAN's step from its k-point to the true top, and the gap of 1.3 eV is HSE06's by our DFT code.", "As the Fermi level rises through the gap, the defect's charge goes from 0 to −1. (0/−1) is shallow: no deeper state of its hole was found, and a hydrogen-like model with a calculated band mass of 0.64 free-electron masses binds it by roughly 0.015 eV. No positive state was found to be stable in the gap.", "Counting from the valence-band top, the study from r²SCAN's energies, in the same gap, has (0/−1) shallow, about 0.015 eV from the valence-band top by a hydrogen-like model.", "At a charge of −1, it has 4 As at 2.61 Å and 4 Zn at 2.83 Å, where Zn had 4 As at 2.56 Å and 4 Zn at 2.89 Å.", "In HSE06 some of the charge is in a band at a charge of 0, so that state is left out.", "These further numbers aren't settled. A state at a charge of 0 isn't counted, since some of the charge is in a band. If it is counted, then by HSE06's own states, at 0 and −1, (0/−1) lies 0.15 eV above the valence-band top. The energy of so spread a hole depends on the cell. At its one k-point, the perfect crystal's highest filled level lies 0.09 eV below the valence-band top, and the hole gains up to 0.11 eV by exchange with itself.", "The remaining notes are on the crystal's structure and ground state.", "At its size, the gap in r²SCAN is typically 20 to 40% too narrow, by our tests, and can be under half the real one."]}, "run_times": {"this_property": ["Our DFT code, r²SCAN single point (8 atoms, 64 k-points): 7 s on 4 vCPUs (AMD EPYC).", "Our DFT code, HSE06 single point with band energies (8 atoms, 147 k-points, bands at 3 k-points): 74 s on 16 vCPUs (AMD EPYC).", "Our DFT code, r²SCAN single point with band energies (8 atoms, 128 k-points, bands at 4 k-points): 8 s on 4 vCPUs (AMD EPYC).", "Our DFT code, r²SCAN DFPT Γ-point phonons, permittivity and Born charges with their ground state (8 atoms, 144 k-points, 1,152-point k-mesh for the density and further k-points of its own for the field's response): 57 s on 16 vCPUs (AMD EPYC).", "pydefect, finite-size charge corrections, 7 runs: 2 to 3 s each on 4 vCPUs (AMD EPYC), summing to 16 s.", "Its runs, timed or not, include those on the perfect crystal, and the semilocal search for the defect's structures."]}}